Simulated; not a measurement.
{"material": "amorphous SiO₂/largely crystalline HfO₂ with an oxide layer of 75% Sr and 25% Mg", "family": "dipole layers between amorphous silica and largely crystalline hafnia", "design": {"dopant": "Mg", "codopant": "Sr", "share": 75}, "added_cations_1e14_per_cm2": {"Mg": 1.81, "Sr": 5.44}, "method": "Learned potentials made this structure. NEP89 quenched the two films, and PET-MAD relaxed them, and then, with every mass set to 25 u, melted the middle of the stack at 5000 K, held it at 3200 K for 4.5 ps, cooled it to 1400 K in 9 ps and then to 100 K, and relaxed it. r²SCAN at 500 eV (PAW, Γ point, dipole correction) then relaxed it for up to 12 steps, towards 0.12 eV/Å. Atoms tagged 0 stayed where the potentials put them, and those tagged 2 moved as one body. The undoped stacks' and crystalline oxides' values were calculated beforehand in the DFT code, with the same PAW files. A threshold shift is the vacuum step of a blank, which is the same stack with a layer of HfO₂, less this stack's.", "check_against_measurements": "This method missed its check: for six elements, differences between mean shifts were 0.32 V off, where 0.25 was allowed and predicting no change gives 0.44. That supports a large change's direction, and not its size. The other quantities are unchecked. Measured with Sr alone, in other stacks: the most negative of five caps of unknown dose (Kirsch et al., Applied Physics Letters, 2008), whose shifts were 0.25 to 0.6 V in size (Sivasubramani et al., VLSI Symposium 2007).", "limits": "There is no silicon channel, gate metal or fixed charge, and the layer was put at the interface by hand. The potentials have no explicit long-range electrostatics. PET-MAD's energies favour large dipoles more than r²SCAN's do, so it probably exaggerates differences between layers. The slab's free faces can set its gap. The melt's height is fixed by an assumed volume for each oxide, which the added thickness mostly repeats.", "note": "This is one small glass. Its step scatters from glass to glass by 0.6 to 1.2 V, depending on the layer, so only the mean of many is a prediction. A state's shares are as the DFT code divides it among the atoms, and another division would give other shares.", "zero_of_the_shifts": "The blank only adds HfO₂ to HfO₂, which should shift nothing, yet its vacuum step lies 0.26 ± 0.05 V from that of the stack with no layer, for an unknown cause. So the zero of these shifts is unsure by about that much, and those from the blank were mostly more negative than the measured ones.", "threshold_shift_of_all_cells_V": {"mean": -1.016, "standard_error": 0.078, "cells": 127, "mean_from_the_stack_with_no_layer": -0.744}, "r2SCAN": {"vacuum_step_hafnia_less_silica_eV": -1.558, "slab_gap_eV": 4.134, "highest_filled_state_shares": {"O": 0.95, "Si": 0.05, "Hf": 0.0, "Mg": 0.0, "Sr": 0.0}, "lowest_empty_state_shares": {"O": 0.38, "Si": 0.0, "Hf": 0.6, "Mg": 0.0, "Sr": 0.02}, "threshold_shift_V": -0.338, "largest_force_left_eV_per_angstrom": 0.08, "dopants": {"Mg": {"effective_coordination_number": 3.91, "oxygen_bond_angstrom": 1.99, "share_of_its_oxygens_on_Si": 0.5, "share_of_its_oxygens_on_Hf": 0.5}, "Sr": {"effective_coordination_number": 6.36, "oxygen_bond_angstrom": 2.592, "share_of_its_oxygens_on_Si": 0.31, "share_of_its_oxygens_on_Hf": 0.78}}, "Si_O_Si_bridges": 44, "oxygens_on_one_Si": 9, "O_O_bonds": 0}, "structure_from_the_learned_potentials": {"cell_angstrom": [10.5, 10.5, 29.0], "elements": "O O O O Si Si O Si Si Si Si O O Si O O O O Si O O O Si O O O Si Si O Si Si Si Si O O O O Si O O O Si O Si O O O O Si O O O O O O Si Si O Si O O O O O Si O O O O Si O O Hf O O O O O O O O O O O O O O Hf O Hf O Hf O O Hf O O O O O Hf Hf O Hf O O O O O Hf O Hf Hf Hf O Hf O Hf O Hf O O O O O O Hf Hf Hf O Hf O O O Hf Hf Hf O O O O Hf Hf O O Mg Sr Sr Sr Sr O O O O O O Mg Sr Sr O", "tags": "1110011010111111010010010010010001010111011110111000001101001110101001011121111211222112221122121211212122222221122212121212111222121121211211121111111111111111", "positions_angstrom": [[1.951, 3.33, 10.734], [0.656, 7.776, 12.803], [0.372, 5.428, 14.043], [1.158, 9.436, 7.353], [10.282, 9.322, 8.159], [6.709, 6.153, 12.668], [3.81, 8.622, 12.755], [3.871, 9.848, 6.667], [1.305, 1.766, 11.198], [7.702, 5.45, 6.618], [3.376, 0.467, 9.429], [4.05, 6.841, 10.816], [0.931, 5.675, 11.238], [0.752, 8.596, 14.2], [6.356, 9.272, 12.436], [10.369, 2.613, 11.589], [6.388, 6.367, 6.419], [4.788, 2.7, 12.005], [8.786, 3.986, 9.011], [4.925, 8.612, 6.497], [10.289, 4.436, 9.327], [4.45, 1.598, 8.988], [5.206, 7.167, 7.18], [8.808, 0.806, 10.52], [5.641, 7.363, 8.745], [8.546, 9.056, 5.579], [3.881, 7.07, 12.394], [4.771, 2.083, 7.475], [7.656, 3.997, 5.884], [1.248, 4.589, 10.026], [1.164, 9.407, 5.741], [3.706, 4.853, 8.075], [9.131, 0.048, 5.982], [4.882, 4.916, 9.243], [3.899, 6.18, 7.14], [8.089, 3.388, 10.383], [9.299, 10.493, 7.612], [8.829, 2.181, 11.386], [7.833, 2.195, 12.623], [5.179, 6.502, 13.228], [9.624, 7.906, 7.698], [9.831, 10.104, 10.968], [2.69, 6.156, 13.032], [7.855, 8.894, 12.984], [4.032, 0.164, 10.903], [0.422, 7.996, 5.333], [1.915, 1.078, 9.734], [6.526, 6.075, 11.014], [5.326, 6.323, 9.938], [3.931, 3.467, 7.243], [6.352, 2.299, 7.343], [4.395, 0.877, 6.432], [0.125, 0.099, 5.275], [2.744, 9.601, 5.482], [8.17, 9.739, 14.285], [4.034, 1.3, 12.068], [9.46, 7.758, 6.063], [8.949, 9.08, 11.834], [7.792, 2.586, 6.689], [8.871, 6.288, 5.842], [7.022, 4.689, 13.149], [0.594, 0.29, 11.645], [7.749, 7.257, 13.2], [8.246, 1.367, 5.7], [5.072, 9.458, 13.39], [8.867, 2.793, 7.9], [2.466, 1.654, 12.466], [2.251, 5.004, 8.774], [7.91, 5.144, 8.224], [1.013, 6.197, 12.767], [3.472, 9.816, 8.255], [10.407, 9.263, 9.728], [4.033, 2.792, 16.849], [8.246, 8.391, 19.409], [1.454, 9.464, 23.722], [9.494, 1.965, 15.801], [8.196, 5.583, 16.492], [1.72, 6.35, 16.584], [8.375, 5.683, 19.824], [6.697, 5.966, 23.725], [10.255, 7.95, 15.354], [6.209, 7.835, 17.245], [1.769, 7.714, 21.905], [9.512, 9.469, 23.672], [9.508, 5.973, 23.679], [7.832, 10.352, 16.868], [2.942, 1.056, 18.052], [5.549, 0.716, 23.293], [4.299, 4.224, 21.712], [8.141, 5.97, 22.203], [1.696, 7.642, 18.849], [7.638, 6.763, 18.178], [4.299, 0.717, 21.707], [7.025, 4.218, 21.909], [10.198, 7.766, 19.7], [7.024, 0.718, 21.908], [3.204, 5.831, 20.061], [4.255, 5.976, 23.67], [0.164, 2.203, 18.885], [3.539, 8.82, 17.1], [5.553, 4.218, 23.296], [4.37, 0.938, 19.537], [7.023, 7.718, 21.911], [4.669, 4.469, 19.604], [1.772, 0.716, 21.905], [9.551, 0.718, 21.719], [9.511, 2.468, 23.674], [6.698, 9.468, 23.725], [1.77, 4.22, 21.899], [2.887, 9.466, 22.189], [4.256, 9.469, 23.662], [1.454, 0.766, 19.459], [1.628, 8.424, 16.981], [0.306, 0.716, 23.3], [9.55, 4.22, 21.72], [5.549, 7.717, 23.297], [3.379, 4.419, 18.002], [0.307, 4.217, 23.3], [0.172, 9.72, 19.701], [0.304, 7.715, 23.303], [3.016, 9.888, 20.079], [1.453, 5.963, 23.723], [5.719, 10.192, 18.793], [1.454, 2.47, 23.716], [4.822, 3.983, 15.495], [2.83, 2.306, 20.189], [9.603, 4.062, 19.611], [2.89, 5.968, 22.191], [8.139, 9.468, 22.201], [4.256, 2.469, 23.661], [1.776, 5.616, 18.517], [6.698, 2.468, 23.72], [5.064, 1.128, 16.252], [2.276, 2.643, 15.854], [8.141, 2.468, 22.199], [10.116, 5.991, 16.063], [2.888, 2.469, 22.187], [5.188, 2.672, 18.764], [0.613, 10.219, 16.951], [9.552, 7.715, 21.719], [0.428, 5.664, 19.973], [5.933, 9.839, 16.771], [9.482, 0.025, 15.645], [4.298, 7.716, 21.709], [8.253, 2.685, 20.099], [6.532, 3.413, 11.741], [7.322, 3.151, 14.98], [2.752, 0.306, 15.216], [3.029, 3.768, 13.732], [4.43, 7.984, 19.28], [5.29, 9.033, 14.916], [0.424, 10.165, 14.198], [2.197, 8.435, 14.915], [4.566, 0.506, 13.401], [9.8, 7.173, 17.765], [5.88, 5.816, 18.944], [0.523, 2.629, 16.88], [8.466, 0.458, 19.116], [4.475, 6.756, 15.782], [0.121, 4.496, 17.581]]}, "structure_after_r2SCAN": {"cell_angstrom": [10.5, 10.5, 29.0], "elements": "O O O O Si Si O Si Si Si Si O O Si O O O O Si O O O Si O O O Si Si O Si Si Si Si O O O O Si O O O Si O Si O O O O Si O O O O O O Si Si O Si O O O O O Si O O O O Si O O Hf O O O O O O O O O O O O O O Hf O Hf O Hf O O Hf O O O O O Hf Hf O Hf O O O O O Hf O Hf Hf Hf O Hf O Hf O Hf O O O O O O Hf Hf Hf O Hf O O O Hf Hf Hf O O O O Hf Hf O O Mg Sr Sr Sr Sr O O O O O O Mg Sr Sr O", "tags": "1110011010111111010010010010010001010111011110111000001101001110101001011121111211222112221122121211212122222221122212121212111222121121211211121111111111111111", "positions_angstrom": [[1.967, 3.255, 10.654], [0.719, 7.641, 12.831], [0.469, 5.269, 14.042], [1.158, 9.436, 7.353], [10.282, 9.322, 8.159], [6.782, 6.084, 12.629], [3.897, 8.538, 12.766], [3.871, 9.848, 6.667], [1.333, 1.723, 11.197], [7.702, 5.45, 6.618], [3.4, 0.446, 9.439], [4.086, 6.783, 10.826], [0.967, 5.584, 11.242], [0.911, 8.42, 14.234], [6.449, 9.262, 12.477], [10.402, 2.584, 11.582], [6.388, 6.367, 6.419], [4.826, 2.631, 12.062], [8.786, 3.986, 9.011], [4.925, 8.612, 6.497], [10.29, 4.43, 9.317], [4.45, 1.598, 8.988], [5.206, 7.167, 7.18], [8.855, 0.768, 10.49], [5.641, 7.363, 8.745], [8.546, 9.056, 5.579], [3.943, 6.982, 12.406], [4.771, 2.083, 7.475], [7.656, 3.997, 5.884], [1.259, 4.534, 10.003], [1.164, 9.407, 5.741], [3.706, 4.853, 8.075], [9.131, 0.048, 5.982], [4.902, 4.907, 9.224], [3.899, 6.18, 7.14], [8.114, 3.353, 10.381], [9.299, 10.493, 7.612], [8.873, 2.138, 11.361], [7.883, 2.109, 12.604], [5.254, 6.409, 13.214], [9.624, 7.906, 7.698], [9.869, 10.072, 10.972], [2.763, 6.039, 13.021], [7.94, 8.827, 13.004], [4.078, 0.126, 10.899], [0.422, 7.996, 5.333], [1.921, 0.988, 9.758], [6.582, 6.076, 10.981], [5.358, 6.303, 9.927], [3.931, 3.467, 7.243], [6.352, 2.299, 7.343], [4.395, 0.877, 6.432], [0.125, 0.099, 5.275], [2.744, 9.601, 5.482], [8.313, 9.615, 14.335], [4.055, 1.235, 12.087], [9.46, 7.758, 6.063], [9.01, 9.033, 11.841], [7.792, 2.586, 6.689], [8.871, 6.288, 5.842], [7.108, 4.62, 13.099], [0.601, 0.263, 11.696], [7.805, 7.192, 13.191], [8.246, 1.367, 5.7], [5.142, 9.392, 13.403], [8.867, 2.793, 7.9], [2.498, 1.628, 12.447], [2.251, 5.004, 8.774], [7.91, 5.144, 8.224], [1.088, 6.066, 12.769], [3.472, 9.816, 8.255], [10.44, 9.243, 9.725], [4.25, 2.586, 16.843], [8.384, 8.124, 19.44], [1.563, 9.157, 23.689], [9.668, 1.779, 15.778], [8.327, 5.343, 16.467], [1.835, 6.079, 16.572], [8.502, 5.395, 19.785], [6.805, 5.658, 23.692], [10.421, 7.793, 15.414], [6.41, 7.648, 17.189], [1.877, 7.406, 21.872], [9.62, 9.161, 23.64], [9.617, 5.666, 23.647], [8.106, 10.114, 16.936], [3.214, 0.804, 17.948], [5.658, 0.409, 23.261], [4.407, 3.916, 21.679], [8.249, 5.662, 22.17], [1.83, 7.337, 18.839], [7.782, 6.533, 18.165], [4.407, 0.409, 21.674], [7.133, 3.911, 21.876], [10.348, 7.482, 19.706], [7.132, 0.41, 21.876], [3.338, 5.559, 20.05], [4.363, 5.669, 23.637], [0.314, 1.934, 18.832], [3.645, 8.518, 17.115], [5.661, 3.91, 23.264], [4.518, 0.684, 19.524], [7.131, 7.41, 21.879], [4.829, 4.243, 19.597], [1.88, 0.409, 21.872], [9.66, 0.41, 21.686], [9.619, 2.16, 23.641], [6.806, 9.16, 23.692], [1.878, 3.912, 21.867], [2.995, 9.158, 22.156], [4.364, 9.161, 23.629], [1.61, 0.431, 19.24], [1.75, 8.142, 16.988], [0.415, 0.408, 23.267], [9.659, 3.912, 21.687], [5.657, 7.41, 23.265], [3.55, 4.177, 17.998], [0.415, 3.909, 23.268], [0.332, 9.418, 19.687], [0.413, 7.407, 23.27], [3.154, 9.619, 20.005], [1.562, 5.655, 23.69], [5.884, 9.96, 18.751], [1.562, 2.162, 23.683], [4.985, 3.836, 15.509], [2.917, 1.96, 20.136], [9.731, 3.778, 19.584], [2.998, 5.66, 22.159], [8.247, 9.16, 22.168], [4.365, 2.161, 23.628], [1.918, 5.33, 18.503], [6.806, 2.16, 23.688], [5.392, 0.99, 16.246], [2.481, 2.431, 15.868], [8.25, 2.16, 22.167], [10.243, 5.776, 16.065], [2.996, 2.162, 22.154], [5.341, 2.445, 18.803], [0.856, 10.054, 17.065], [9.66, 7.407, 21.686], [0.564, 5.367, 19.959], [6.212, 9.673, 16.758], [9.684, -0.146, 15.666], [4.407, 7.408, 21.676], [8.383, 2.403, 20.072], [6.566, 3.31, 11.756], [7.461, 3.038, 14.945], [2.985, 0.042, 15.383], [3.105, 3.655, 13.81], [4.579, 7.743, 19.25], [5.376, 8.957, 14.928], [0.64, 9.998, 14.26], [2.349, 8.19, 14.93], [4.579, 0.422, 13.419], [9.925, 6.937, 17.76], [6.01, 5.609, 18.908], [0.692, 2.434, 16.846], [8.663, 0.183, 19.178], [4.673, 6.588, 15.768], [0.242, 4.259, 17.548]]}, "run_times": ["melt and quench of 2 cells with the learned potential PET-MAD, 64 runs (160 atoms): 2,063 to 6,401 s each on 4 vCPUs (AMD EPYC, Intel Xeon).", "r²SCAN relaxation, 127 runs (160 atoms): 87 to 799 s each on 16 vCPUs (AMD EPYC, Intel Xeon).", "HSE06 single point, 4 runs (160 atoms): 402 to 529 s each on 16 vCPUs (AMD EPYC)."]}